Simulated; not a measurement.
{"formula": "NaPTeO5", "space_group": "P-1", "property": "quasiparticle band gap", "method": {"name": "G₀W₀ from r²SCAN, without phonons or spin–orbit coupling, but for the values that name the coupling", "program": "dft", "known_error": "In our tests on 25 oxides such as SnO₂, CaO and LaAlO₃, G₀W₀ from r²SCAN missed 12 measured band gaps by 0.4 eV on average, either way, and lay 0.3 above 13 edges of absorption."}, "notes": ["For the gap with spin–orbit coupling, each band edge is moved as the coupling moves it in r²SCAN.", "Excitons absorb light below this gap: by some tens of meV in a covalent semiconductor, by up to several tenths of an eV in an oxide, and by 1 to 4 eV where molecular ions or separate groups, such as NO₂⁻ or VO₄³⁻, hold them.", "The DFT code gives the quasiparticle levels, and our own scripts extrapolate them in plane waves and k-points and interpolate them onto a denser mesh of k-points.", "Coordinates of k are in the reciprocal axes of the conventional cell."], "structure": {"cell": {"a": 5.637, "b": 6.529, "c": 6.834, "alpha": 103.14, "beta": 106.66, "gamma": 109.38}, "sites": [["Na", "2i", 0.1738, 0.3567, 0.1219], ["P", "2i", 0.1777, 0.3633, 0.6748], ["Te", "2i", 0.3804, 0.9443, 0.7448], ["O", "2i", 0.0396, 0.6419, 0.2397], ["O", "2i", 0.0508, 0.2121, 0.4253], ["O", "2i", 0.2612, 0.9326, 0.9795], ["O", "2i", 0.3739, 0.6099, 0.7012], ["O", "2i", 0.3769, 0.2755, 0.8015]], "relaxed_in": "r²SCAN", "starting_structure": "a calculated one from the Open Quantum Materials Database"}, "values": {"band_gap_eV": 6.15, "gap_type": "indirect", "valence_top_at": "zone-boundary point k = (−0.5, 0.5, 0.5)", "conduction_bottom_at": "near k = (0.42, −0.32, 0.22)", "least_direct_gap_eV": 6.31, "least_direct_gap_at": "near k = (−0.48, 0.54, 0.25)", "numerical_error_eV": 0.08, "quasiparticle_weight_at_valence_top": 0.8, "quasiparticle_weight_at_conduction_bottom": 0.83, "gap_between_the_same_states_in_r²SCAN_eV": 4.28, "gap_between_the_same_states_with_bare_exchange_eV": 12.1, "band_gap_with_spin_orbit_eV": 6.09, "least_direct_gap_with_spin_orbit_eV": 6.25}, "measured": ["Measured: band gap 3.83 eV (powder, 298 K, UV-vis-NIR diffuse reflectance)."], "ground_state": {"method": "r²SCAN", "program": "dft", "energy_above_hull_meV_per_atom": 0, "band_gap_eV": 4.28, "band_gap_with_spin_orbit_eV": 4.23, "magnetic_order": "none"}, "notes_on_the_results": {"notes": ["On 32 k-points, with the screening and the empty bands cut off at 100 eV, G₀W₀'s gap is an unconverged 5.83 eV. Extrapolating the mesh, from 16 and 32 points, changes that by −0.01 eV. Extrapolating the basis, by runs with harder PAW files and cutoffs of up to 260 eV on a coarser mesh, and by a remainder that is fitted to higher cutoffs in small cells, changes it by +0.34 eV. An edge lies between the mesh's points, where the correction is interpolated. The numerical error is about ±0.08 eV, mostly from the basis."]}, "run_times": {"this_property": ["G₀W₀@r²SCAN quasiparticle energies with their ground state, 4 runs (16 atoms): from 12 s (4 k-points, 542 bands, 100 eV screening cutoff) to 41 s (4 k-points, 1,082 bands, 165 eV screening cutoff) on 4 vCPUs (AMD EPYC), summing to 1.9 min.", "G₀W₀@r²SCAN quasiparticle energies with their ground state, 2 runs (16 atoms): 24 s (32 k-points, 542 bands, 100 eV screening cutoff) and 32 s (4 k-points, 2,082 bands, 260 eV screening cutoff) on 16 vCPUs (AMD EPYC).", "r²SCAN single point with band energies, 2 runs (16 atoms, 48 k-points): 11 s (bands at 3 k-points) and 13 s (bands at 12 k-points) on 4 vCPUs (AMD EPYC).", "r²SCAN+SOC single point with band energies (16 atoms, 48 k-points, with a search for the band edges over many further k-points): 17 s on 16 vCPUs (AMD EPYC).", "Together these used 28 vCPU-minutes."]}}